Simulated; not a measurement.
{"formula": "Hf2VPt", "space_group": "P4/mmm", "property": "magnetocrystalline anisotropy and orbital moments", "method": {"name": "r²SCAN with spin–orbit coupling, in the projected form, by second variation, summed by tetrahedra", "program": "dft", "known_error": "On 20 ferromagnetic metals in our tests, given their measured structures and orders, it had the measured easy direction for 16 and the anisotropy constant within a factor of two for 10, but another order can reverse its sign. r²SCAN has no unique form for spins that can tilt. On 60 random magnets with small cells, in the DFT code but with smearing, older PAW data and coarser k-meshes, the spin–orbit part in its multicollinear form, which we trust less, differed from the projected form's by a median of 21%, and had the other sign for 6. In the projected form, second variation came within 10% of self-consistent runs for 56 of the 58 of those that had both."}, "notes": ["With so heavy an element, second variation can be a third off a self-consistent result.", "The anisotropy is for 0 K, and includes the dipolar energy. We haven't tested the orbital moments against measurements.", "The remaining notes are on the crystal's structure and ground state.", "r²SCAN can give a metal moments that are too large, or that the real one lacks, and can choose the wrong order."], "structure": {"cell": {"a": 3.37, "c": 6.365}, "sites": [["Hf", "2g", 0, 0, 0.248], ["V", "1c", 0.5, 0.5, 0], ["Pt", "1d", 0.5, 0.5, 0.5]], "relaxed_in": "r²SCAN", "starting_structure": "a calculated one from the Alexandria database"}, "values": {"anisotropy_constant_MJ_per_m3": -4.36, "anisotropy_energy_meV_per_magnetic_atom": -2.0, "easy_plane_at_right_angles_to": "c", "direction_is_clear_of_the_k_point_error": true, "field_that_turns_it_out_of_the_plane_T": 35, "spin_magnetisation_T": 0.32, "orbital_moments_μB": {"spins along c": {"Hf": -0.024, "V": -0.111}, "spins along a": {"Hf": -0.034, "V": -0.098}}}, "ground_state": {"method": "r²SCAN", "program": "dft", "energy_above_hull_meV_per_atom": 59, "magnetic_order": "ferromagnetic"}, "notes_on_the_results": {"notes": ["Spin–orbit coupling is added to the collinear state by second variation. In r²SCAN the spin moments within atomic spheres are V 1.82 μB.", "The spins lie in the plane at right angles to c. Along c they cost 1.97 meV per magnetic atom more, so K = −4.36 MJ/m³, to within about 0.33 from the k-points and how they are summed.", "In meV per magnetic atom, the energy along a less that along c is made of −1.65 from spin–orbit coupling in second variation with smearing, −0.29 from removing the smearing and −0.02 from the dipolar fields between the atoms (without a sample's shape). Half the change in each element's spin–orbit energy is Hf −0.86, V +0.03, Pt −0.38. That splits what two elements cause together equally between them, and would add up to the first part if second order were exact.", "Orbital moments are means over a site's atoms, projected on orthogonalised (Löwdin) atomic orbitals, in second variation, and positive where parallel to the atom's spin.", "As a magnet it has no easy axis, and so no magnetic hardness.", "The dipolar part is summed over the spin density of the run without spin–orbit coupling. It leaves out each atom's field on itself, taking an atom to be all the points that lie nearest to it.", "In its projected form, r²SCAN sees the spin density only along the direction that is being tested, so a tilt of the spins away from that direction has no exchange field.", "The finest k-mesh has 13,824 points. The directions' energies are summed on it by tetrahedra, which have no smearing but converge more slowly with the k-mesh. The density, the spin and orbital moments and the elements' shares have a Gaussian smearing of 0.1 eV. The PAW data and the cutoff, of 627 eV, are the defaults of the DFT code."]}, "run_times": {"this_property": ["r²SCAN single point (4 atoms, 512 k-points, spin-polarised): 25 s on 4 vCPUs (Intel Xeon).", "NumPy and SciPy, dipolar sum over the spin density: 3 s on 4 vCPUs (Intel Xeon).", "r²SCAN single point with force-theorem magnetic anisotropy, continued from the converged state, 2 runs (4 atoms, 512 k-points, spin-polarised): 3.2 min (4,096-point k-mesh for the non-self-consistent bands) and 6.1 min (13,824-point k-mesh for the non-self-consistent bands) on 4 vCPUs (Intel Xeon).", "Together these used 39 vCPU-minutes."]}}